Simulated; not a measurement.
{"formula": "CdCr2Se4", "space_group": "Fd-3m", "property": "sound speeds, the Debye temperature, and rough estimates of the thermal conductivity", "method": {"name": "Christoffel's equation for sound, starting from the crystal as relaxed in revTPSS", "program": "VASP 6.6.1", "run_in": "revTPSS", "by_quantity": ["Debye temperature, longitudinal speed of sound, transverse speed of sound: revTPSS, from the elastic constants"], "in_general": "The elastic constants, from strained cells in the ground state's own method, give the speeds and the Debye temperature. Cahill's model gives the conductivity of a glass, and Slack's formula a rough one for the crystal, with no scattering calculated and the anharmonicity guessed from Poisson's ratio. In our test on 51 measured crystals, with r²SCAN's elastic constants, Slack's was typically off by a factor of 2.6, either way. The ground state's own program gives the stresses. Our own scripts fit the elastic constants to them, and apply the published formulas."}, "caution": "Some of these results are doubtful; see the notes after them.", "values": {"longitudinal_sound_speed_of_a_polycrystal_in_km/s": 4.28, "shear_sound_speed_of_a_polycrystal_in_km/s": 2.08, "Debye_mean_of_the_sound_speeds_in_km/s": 2.31, "highest_sound_speed_in_any_direction_in_km/s": 4.52, "lowest_sound_speed_in_any_direction_in_km/s": 1.65, "acoustic_impedance_of_a_polycrystal_in_MRayl": 24.2, "Debye_temperature_from_the_elastic_constants_in_K": 245, "least_lattice_thermal_conductivity_at_300_K_by_Cahill's_model_in_W/(m_K)": 0.56, "lattice_thermal_conductivity_at_300_K_by_Slack's_formula_in_W/(m_K)": 1.2}, "structure": {"origin_choice": 2, "cell": {"a": 10.773}, "sites": [["Cd", "8a", 0.125, 0.125, 0.125], ["Cr", "16d", 0.5, 0.5, 0.5], ["Se", "32e", 0.2651, 0.2651, 0.2651]], "relaxed_in": "revTPSS", "starting_structure": "a measured one from the Crystallography Open Database"}, "notes_on_the_results": {"notes": ["Sound, from the elastic constants by VASP's revTPSS: in a polycrystal 4.28 km/s lengthwise and 2.08 in shear, from a bulk modulus of 71.2 GPa, a shear modulus of 24.4 GPa and a density of 5.65 g/cm³. Its acoustic impedance is 24.2 MRayl.", "The three waves' speeds in km/s are 4.03, 2.42 and 2.42 along a. Over all directions they range from 1.65 to 4.52.", "Debye temperature: 245 K, from a mean speed of 2.31 km/s, which is over the single crystal's directions and weights the slowest waves most.", "Cahill's model gives 0.56 W/(m K) at 300 K for the conductivity that its lattice would have as a glass, which is roughly the least that it could have.", "Slack's formula gives 1.2 W/(m K) at 300 K, for 14 atoms in the primitive cell and a Grüneisen parameter of 2.10, which is only guessed from Poisson's ratio, 0.35. No scattering of phonons was calculated.", "The constants are rough, as the moments change abruptly under strain."], "on_the_method": {"caveats": ["The constants are rough, as the moments change abruptly under strain."]}}, "run_times": {"this_calculation": ["The learned potential PET-OMat, finite-difference Hessian to precondition DFT's relaxation, 3 runs (14 atoms): 9 to 11 s each on 4 vCPUs (AMD EPYC), summing to 29 s.", "VASP, revTPSS relaxation in a fixed cell for the elastic constants, 2 runs (14 atoms, 6×6×6 k-mesh, spin-polarised, 3 steps): 2.6 to 2.9 h each on 32 vCPUs.", "VASP, revTPSS relaxation in a fixed cell for the elastic constants (14 atoms, 6×6×6 k-mesh, spin-polarised, 2 steps): 9.3 min on 16 vCPUs (AMD EPYC).", "Together these used 177 vCPU-hours."]}}